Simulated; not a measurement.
{"formula": "MnFeSi", "space_group": "P3m1", "property": "band gap", "method": {"name": "HSE06, without phonons or spin–orbit coupling", "program": "dft", "known_error": "In our tests HSE06 and r²SCAN disagreed on which magnets are half-metals, as on Co₂MnSi and Co₂FeSi, and we have no test of one spin's gap against measurement."}, "notes": ["HSE06 exaggerates a metal's splitting of the spins, and can make a half-metal of one that really has no such gap, or no moments.", "The remaining notes are on the crystal's structure and ground state.", "r²SCAN puts the magnetic metals Cr, Fe and Co too low in energy beside many of their compounds, so one that has been made can seem unstable, most of all where that element is among its competing phases.", "r²SCAN can give a metal moments that are too large, or that the real one lacks, and can choose the wrong order."], "caution": "Some of these results are doubtful; see the notes after them.", "values": {"band_gap_eV": 0.0, "gap_of_one_spin_eV": 1.12}, "structure": {"cell": {"a": 3.913, "c": 4.825}, "sites": [["Mn", "1a", 0, 0, 0], ["Mn", "1b", "1/3", "2/3", 0.166], ["Fe", "1a", 0, 0, 0.4995], ["Fe", "1c", "2/3", "1/3", 0.823], ["Si", "1b", "1/3", "2/3", 0.6713], ["Si", "1c", "2/3", "1/3", 0.3283]], "relaxed_in": "r²SCAN", "starting_structure": "a calculated one from the Alexandria database"}, "ground_state": {"method": "r²SCAN", "program": "dft", "energy_above_hull_meV_per_atom": 133, "band_gap_eV": 0.0, "magnetic_order": "ferrimagnetic", "kind_of_order_is_decided_in_this_method": false}, "notes_on_the_results": {"notes": ["It is a half-metal in HSE06: the minority spin has a gap of 1.12 eV, with the Fermi level about 0.2 eV above the gap's lower edge.", "The moments change markedly in HSE06: one on Mn is 2.96 μB, against 1.25 μB in r²SCAN.", "In r²SCAN it is a half-metal too.", "The remaining notes are on the crystal's structure and ground state.", "The crystal lies 133 meV per atom above another structure of this formula, one built by analogy with a form of MnNiSi, in space group Pnma.", "The magnetic order is undecided, since the lowest states are too close to rank with confidence."]}, "run_times": {"this_property": ["HSE06 single point with band energies (6 atoms, 288 k-points, bands at 6 k-points, spin-polarised): 1.8 min on 16 vCPUs (AMD EPYC).", "HSE06 single point, with its SCF unconverged, 2 runs (6 atoms, 288 k-points, spin-polarised): 40 s to 1.8 min each on 16 vCPUs (Intel Xeon).", "Together these used 67 vCPU-minutes."]}}